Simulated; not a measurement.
{"formula": "LaOSe", "space_group": "Cmce", "property": "band gap under pressure", "method": {"name": "r²SCAN, from cells of slightly less and more volume with the shape and atoms relaxed, at 0 K", "program": "dft", "known_error": "In our tests of r²SCAN on nine mostly stiff crystals without moments, the gap's dE/d ln V was on average 1.0 eV from the measured one and its dE/dP 7 meV per GPa, though a soft crystal's error per GPa can be many times that."}, "caution": "Some of these results are doubtful; see the notes after them.", "values": {"gap_slope_with_pressure_meV_per_GPa": 4.9, "gap_slope_with_log_volume_eV": -0.42, "least_direct_gap_slope_with_log_volume_eV": -1.22, "hydrostatic_bulk_modulus_GPa": 86.7}, "structure": {"cell": {"a": 13.621, "b": 6.086, "c": 6.082}, "sites": [["La", "8d", 0.1666, 0, 0], ["O", "8e", 0.25, 0.2432, 0.25], ["Se", "8f", 0, 0.1385, 0.6392]], "relaxed_in": "r²SCAN", "starting_structure": "a calculated one, made by putting other elements into a structure from the Materials Project or the Crystallography Open Database and relaxing it with the learned potential PET-OMat"}, "ground_state": {"method": "r²SCAN", "program": "dft", "energy_above_hull_meV_per_atom": 29, "band_gap_eV": 0.92, "magnetic_order": "none"}, "notes_on_the_results": {"notes": ["With 2% less and more volume (steps of 0.02 in ln V), and the shape and atoms relaxed, the pressure changes by +1.81 and −1.66 GPa, which is a bulk modulus of 86.7 GPa. Each 1% of volume changes a by 0.44%, b by 0.28% and c by 0.28%.", "The r²SCAN gap changes by +9 meV when squeezed and by −8 meV when stretched, so dE/d ln V is −0.42 eV and dE/dP is 4.9 meV per GPa.", "The least direct gap changes by +24 meV when squeezed and by −25 meV when stretched, so its dE/d ln V is −1.22 eV and its dE/dP is 14.1 meV per GPa.", "A slope of under 1 eV in the volume is within the method's error, so even its sign is unsure.", "The remaining notes are on the crystal's structure and ground state.", "At its size, the gap in r²SCAN is typically 20 to 40% too narrow, by our tests, and can be under half the real one."]}, "run_times": {"this_property": ["r²SCAN relaxation in a fixed cell, 6 runs (12 atoms, 144 k-points): from 8 s (1 step) to 23 s (4 steps) on 16 vCPUs, summing to 96 s.", "r²SCAN single point with band energies, 3 runs (12 atoms, 96 k-points, bands at 38 k-points): 19 to 21 s each on 4 vCPUs (AMD EPYC), summing to 59 s.", "Together these used 30 vCPU-minutes."]}}